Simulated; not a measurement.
{"formula": "CaZrZn", "space_group": "I4/mmm", "property": "Bader charges", "method": {"name": "r²SCAN, with Bader's analysis of the density", "program": "our DFT code", "known_error": "In our tests on over 100 crystals, our DFT code's and VASP's mean charges of an element differed by 0.01 e in the median, and by about 0.3 e at most, in perchlorates, where our DFT code's match a calculation with all the electrons."}, "notes": ["A Bader charge is not an oxidation state: in a salt it's usually smaller, and in an alloy it also counts how the atoms share the space.", "Our own script averages the atoms' charges, and gives any maximum of the density on a bond between two like atoms of a non-metal or metalloid to those atoms.", "Electrons between the atoms, as in an electride, count as an atom's unless the density has a maximum there."], "structure": {"cell": {"a": 3.467, "c": 24.922}, "sites": [["Ca", "4e", 0, 0, 0.0714], ["Zr", "4e", 0, 0, 0.2101], ["Zn", "4e", 0, 0, 0.3489]], "relaxed_in": "r²SCAN", "starting_structure": "a calculated one from the Alexandria database"}, "values": {"mean_charges_e": {"Ca": 0.92, "Zr": 0.76, "Zn": -1.6}, "mean_basin_volumes_Å3": {"Ca": 23.9, "Zr": 19.4, "Zn": 30.8}, "electrons_outside_the_atoms_per_formula_unit": 0.08}, "ground_state": {"method": "r²SCAN", "program": "our DFT code", "energy_above_hull_meV_per_atom": 107, "magnetic_order": "none"}, "notes_on_the_results": {"notes": ["The density has maxima away from the nuclei, whose 0.08 electrons per formula unit belong to no atom."]}, "run_times": {"this_property": ["Our DFT code, r²SCAN single point with Bader charges (6 atoms, 675 k-points): 26 s on 4 vCPUs (Intel Xeon)."]}}